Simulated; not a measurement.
{"property": "segregation of a dopant, solute or vacancy to a planar fault", "host": "Pt", "host_structure": "fcc", "fault": "intrinsic stacking fault on (1 1 1)", "guest": "Bi on a site of Pt", "series": ["Guests on sites of Pt at the intrinsic stacking fault on (1 1 1) in fcc Pt"], "definition": "A segregation energy is that of the cell with the guest at a site, less that with it at the reference, 12.6 Å from the fault's middle. A negative one means that the fault binds the guest.", "method": "r²SCAN, with plane waves and PAW, in a fixed periodic cell of 132 sites, in which the faults lie 25 Å apart and the guest 9.7 Å from its images. The learned potential PET-MAD, which knows no charge, relaxed 15 starts, with the guest or its neighbours pushed off each site. r²SCAN relaxed every atom, from each ideal site, keeping each start's symmetry. The plane waves faded out smoothly about a cutoff of 570 eV, with Gaussian smearing of 0.2 eV, and energies are taken to zero width. It was relaxed on 4×4×1 k-points, and its energy is on 7×7×2. The DFT code's search for lower electronic states ran on each final structure, on the coarser mesh, and included magnetic ones. PBEsol and RPBE repeated the main sites as single points on r²SCAN's structures, at 330 and 330 eV. The structures were scaled by 0.994 for PBEsol and 1.013 for RPBE, which brings the pure host to that functional's own volume. There is no spin–orbit coupling, and no vibration or temperature. Neighbours are listed out to 3.40 Å, or to 1.22 times the nearest one's distance if that is more.", "known_errors": "No segregation energy has been checked directly. The changes that they imply in an intrinsic fault's energy missed their check against four measured alloys of Cu and Ag, with 5 to 10% of solute: all fell, as measured, but the median error was 75% (8 mJ/m²), and the three of Cu fell too far. Wider or longer cells, or denser k-meshes, moved the energies of ten substitutional solutes in nonmagnetic elemental metals by 0.005 eV (5%) on average, and at most by 0.02. Larger cells weren't tried in compounds. A search with three times the starts and no symmetry changed one of 13 cases drawn at random, none of them an interstitial, by over 0.01 eV. That was Ni in TiN, by 0.06, which can leave its site in several directions. A metal's expansion is an estimate, corrected by the finer mesh's stress and a guessed stiffness, and can differ by 0.05 Å from its relaxed structure's.", "segregation_energy_on_the_site_nearest_the_fault's_middle_eV": {"r2SCAN": -0.344, "PBEsol": -0.338, "RPBE": -0.321}, "agreement": "The methods agree on the sign. They span 0.023, or 7% of their mean size.", "sites": [{"height_ang": -1.17, "segregation_energy_eV": {"r2SCAN": -0.344, "PBEsol": -0.338, "RPBE": -0.321}, "r2SCAN": {"without_the_guest": {"stacking": "hexagonal", "neighbours_ang": "6 Pt at 2.787, 3 Pt at 2.806, 3 Pt at 2.832", "bader_charge_e": -0.01}, "neighbours_ang": "6 Pt at 2.840, 3 Pt at 2.871, 3 Pt at 2.892", "move_off_the_site_ang": 0.06, "bader_charge_e": 1.05, "segregation_on_the_coarser_mesh_eV": -0.309}}, {"height_ang": -3.46, "segregation_energy_eV": {"r2SCAN": -0.174, "PBEsol": -0.162, "RPBE": -0.16}, "r2SCAN": {"without_the_guest": {"stacking": "cubic", "neighbours_ang": "3 Pt at 2.781, 6 Pt at 2.787, 3 Pt at 2.806", "bader_charge_e": 0.01}, "neighbours_ang": "6 Pt at 2.829, 3 Pt at 2.845, 3 Pt at 2.884", "move_off_the_site_ang": 0.08, "bader_charge_e": 1.08, "segregation_on_the_coarser_mesh_eV": -0.161}}, {"height_ang": -5.73, "segregation_energy_eV": {"r2SCAN": 0.021}, "r2SCAN": {"without_the_guest": {"stacking": "cubic", "neighbours_ang": "6 Pt at 2.783, 6 Pt at 2.787", "bader_charge_e": 0.0}, "neighbours_ang": "6 Pt at 2.825, 3 Pt at 2.839, 3 Pt at 2.849", "move_off_the_site_ang": 0.0, "bader_charge_e": 1.08, "segregation_on_the_coarser_mesh_eV": 0.003}}, {"height_ang": -10.28, "segregation_energy_eV": {"r2SCAN": 0.005}, "r2SCAN": {"without_the_guest": {"stacking": "cubic", "neighbours_ang": "12 Pt at 2.787", "bader_charge_e": 0.0}, "neighbours_ang": "6 Pt at 2.827, 6 Pt at 2.849", "move_off_the_site_ang": 0.0, "bader_charge_e": 1.07, "segregation_on_the_coarser_mesh_eV": 0.001}}, {"height_ang": -12.56, "role": "the reference", "stands_at_eV": 0.0, "r2SCAN": {"without_the_guest": {"stacking": "cubic", "neighbours_ang": "12 Pt at 2.787", "bader_charge_e": 0.0}, "neighbours_ang": "6 Pt at 2.827, 6 Pt at 2.848", "move_off_the_site_ang": 0.0, "bader_charge_e": 1.07}}], "change_in_the_fault's_energy_for_each_percent_of_those_sites_mJ_per_m2": {"about": "It's an estimate for dilute guests spread at random, with no segregation. One part sums the energies on the 6 atomic planes of Pt nearest the fault, and is uncertain by about 0.7, from the reference alone. The other is from the fault's own stress, as each per cent changes the lattice by +0.18%, taken as alike along all axes.", "r2SCAN": -16.3, "its_parts": {"from_the_sites": -23.7, "from_the_lattice": 7.4}}, "relaxation_volume_at_the_reference_from_the_cell's_pressure_r2SCAN_ang3": 8.3, "clean_fault_r2SCAN": {"energy_mJ_per_m2": 336, "expansion_along_the_normal_ang": 0.08, "volume_for_each_site_ang3": 15.36}, "perfect_crystal_r2SCAN": {"space_group": "Fm-3m (225)", "unstrained_cell_to_which_the_indices_refer": {"a_ang": 3.942, "b_ang": 3.942, "c_ang": 3.942, "alpha": 90.0, "beta": 90.0, "gamma": 90.0}, "bulk_modulus_at_fixed_shape_and_sites_GPa": 271}, "structures_r2SCAN": {"about": "The atoms are those nearest the guest, in Å from it, with z along the fault's normal.", "cell_ang": [[8.361, -4.827, 0.0], [0.0, 9.655, 0.0], [0.0, 0.0, 25.116]], "at_a_height_of_-1.17_ang": ["Bi 0.000 0.000 0.000", "Pt 1.424 2.457 -0.056", "Pt 2.840 0.005 -0.056", "Pt -1.415 -2.462 -0.056", "Pt 1.415 -2.462 -0.056", "Pt -2.840 0.005 -0.056", "Pt -1.424 2.457 -0.056", "Pt 1.447 0.835 2.335", "Pt 0.000 -1.670 2.335", "Pt -1.447 0.835 2.335", "Pt 1.412 0.815 -2.389", "Pt 0.000 -1.631 -2.389", "Pt -1.412 0.815 -2.389", "Pt -2.756 -1.591 2.278", "Pt 2.756 -1.591 2.278", "Pt 0.000 3.182 2.278", "Pt -2.779 -1.605 -2.364", "Pt 2.779 -1.605 -2.364", "Pt 0.000 3.209 -2.364", "Pt 0.000 0.000 4.599", "Pt -4.179 -2.412 -0.065", "Pt 0.000 4.825 -0.065", "Pt 4.179 -2.412 -0.065", "Pt 1.389 -4.058 2.284", "Pt -2.820 3.232 2.284", "Pt 1.391 -4.031 -2.376", "Pt -2.795 3.221 -2.376", "Pt -1.391 -0.803 -4.642", "Pt 0.000 1.607 -4.642", "Pt 1.391 -0.803 -4.642"], "at_the_reference": ["Bi 0.000 0.000 0.000", "Pt 1.413 2.448 0.000", "Pt 2.827 0.000 0.000", "Pt -1.413 -2.448 0.000", "Pt 1.413 -2.448 0.000", "Pt -2.827 0.000 0.000", "Pt -1.413 2.448 0.000", "Pt 1.419 0.819 -2.330", "Pt -1.419 -0.819 2.330", "Pt 1.419 -0.819 2.330", "Pt 0.000 -1.638 -2.330", "Pt 0.000 1.638 2.330", "Pt -1.419 0.819 -2.330", "Pt 2.784 1.607 2.289", "Pt -2.784 -1.607 -2.289", "Pt 0.000 -3.215 2.289", "Pt 2.784 -1.607 -2.289", "Pt -2.784 1.607 2.289", "Pt 0.000 3.215 -2.289", "Pt 0.000 -4.827 0.000", "Pt 4.181 -2.414 0.000", "Pt 2.794 -3.223 2.293", "Pt 1.394 -4.031 -2.293", "Pt -1.394 4.031 2.293", "Pt -2.794 3.223 -2.293", "Pt 1.394 0.805 4.582", "Pt -1.394 -0.805 -4.582", "Pt 0.000 -1.610 4.582", "Pt 1.394 -0.805 -4.582", "Pt -1.394 0.805 4.582"]}, "run_times": ["r²SCAN relaxation of the perfect crystal, in the DFT code (1 atoms): 16 s on 8 vCPUs (AMD EPYC).", "r²SCAN relaxation of a fault, with single points of it and of the perfect crystal, in the DFT code (11 atoms): 445 s on 16 vCPUs (AMD EPYC).", "a search of a guest's sites and forms on the learned potential PET-MAD (132 atoms): 53 s on 16 vCPUs (AMD EPYC).", "r²SCAN runs of the wide cell without a guest, in the DFT code, 2 runs (132 atoms): 52 to 540 s each on 16 vCPUs (AMD EPYC).", "r²SCAN relaxation and single point of a guest at one site, in the DFT code, 5 runs (132 atoms): 2,206 to 2,847 s each on 16 vCPUs (AMD EPYC, Intel Xeon 6975P-C, Intel Xeon Platinum 8488C).", "PBEsol search for the perfect crystal's volume, in the DFT code (1 atoms): 5 s on 8 vCPUs (AMD EPYC).", "PBEsol single points on r²SCAN's structures, in the DFT code, 3 runs (132 atoms): 403 to 655 s each on 16 vCPUs (AMD EPYC, Intel Xeon).", "RPBE search for the perfect crystal's volume, in the DFT code (1 atoms): 5 s on 8 vCPUs (AMD EPYC).", "RPBE single points on r²SCAN's structures, in the DFT code, 3 runs (132 atoms): 349 to 859 s each on 16 vCPUs (AMD EPYC)."]}